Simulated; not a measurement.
{"formula": "CeRu2Si2", "space_group": "I4/mmm", "property": "the elastic constants, and the bulk, shear and Young's moduli", "method": {"name": "small strains, starting from the crystal as relaxed in revPBE+D3", "program": "our DFT code", "run_in": "revPBE+D3", "as_run": ["Our DFT code strained the relaxed crystal, in revPBE+D3."], "in_general": "The cell is strained slightly along each independent direction, its atoms are relaxed, and the elastic constants are read from the stresses, in the ground state's own method and magnetic order. The moduli are Hill's means for a dense polycrystal at 0 K. They say how a perfect crystal gives at first, and nothing of when it yields or breaks. Our DFT code, VASP or ABINIT gives the forces and stresses, and our own scripts fit the constants to them. Outside our DFT code they also relax the atoms, and they correct VASP's stress for its cutoff."}, "notes": ["Our DFT code strained the relaxed crystal, in revPBE+D3."], "caution": "Some of these results are doubtful; see the notes after them.", "values": {"bulk_modulus_in_GPa": null, "shear_modulus_in_GPa": null, "Young's_modulus_in_GPa": null}, "structure": {"cell": {"a": 4.14, "c": 9.513}, "sites": [["Ce", "2a", 0, 0, 0], ["Ru", "4d", 0, 0.5, 0.25], ["Si", "4e", 0, 0, 0.3709]], "relaxed_in": "revPBE+D3", "starting_structure": "a measured one from the Crystallography Open Database"}, "notes_on_the_results": {"notes": ["Stiffness: no reliable result. A strained cell lies 0.8 meV per atom lower than it would if its stress were linear in the strain, so the stresses give no reliable elastic constants. That can happen where a strain lets an open shell's orbitals or spins settle into another state, or where the crystal is near an instability.", "A linear fit to the stresses all the same gives, in GPa, C₁₁ = 256, C₁₂ = 160, C₁₃ = 103, C₃₃ = 258, C₄₄ = 81.1, C₆₆ = 129 (atoms relaxed under strains of about 2%, x along a and y in the plane of a and b). Hill's mean of those gives a bulk modulus of 166 GPa and a shear modulus of 81.0 GPa. These numbers may be far off, and don't count as results."]}, "run_times": {"this_calculation": ["Our DFT code, revPBE+D3 relaxation in a fixed cell for the elastic constants, 7 runs (10 atoms, 1,792 k-points, spin-polarised): from 22 s (1 step) to 2.6 min (5 steps) on 16 vCPUs (AMD EPYC), summing to 8.8 min."]}}